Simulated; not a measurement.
{"formula": "GeIrSe", "space_group": "P2_1/c", "property": "electric field gradients and quadrupole couplings", "method": {"name": "r²SCAN", "program": "dft", "known_error": "These runs use's own PAW data, which differ from the ground state's."}, "notes": ["The gradients are for atoms at rest. Vzz is the tensor's principal value of largest size. A coupling is the size of eQVzz/h, for the isotope's tabulated quadrupole moment Q (Stone, IAEA, INDC(NDS)-0833, 2021).", "Spin–orbit coupling is left out, which can move the gradients at and beside Ir. In our tests it moved some heavy elements' by next to nothing, and Bi's in Bi₂Se₃ by over half."], "caution": "Some of these results are doubtful; see the notes after them.", "structure": {"cell": {"a": 6.155, "b": 6.15, "c": 6.263, "beta": 113.4}, "sites": [["Ge", "4e", 0.1551, 0.1416, 0.3257], ["Ir", "4e", 0.2286, 0.0035, 0.7089], ["Se", "4e", 0.3405, 0.6194, 0.6319]], "relaxed_in": "r²SCAN", "starting_structure": "a guess, made by putting other elements into another crystal's structure, and relaxing or resizing it with learned potentials"}, "values": {"sites": {"Ge": {"Vzz_1e21_V_per_m2": -20.5, "asymmetry": 0.39, "isotope": "73Ge", "quadrupole_coupling_size_MHz": 96.9, "highest_NQR_line_MHz": 16.0}, "Ir": {"Vzz_1e21_V_per_m2": 14.7, "asymmetry": 0.24, "Vzz_axis": "at 87° to its shortest bond (to Ge)", "isotope": "191Ir", "quadrupole_coupling_size_MHz": 291, "highest_NQR_line_MHz": 147}, "Se": {"Vzz_1e21_V_per_m2": -4.26, "asymmetry": 0.88}}}, "ground_state": {"method": "r²SCAN", "program": "dft", "energy_above_hull_meV_per_atom": 0, "magnetic_order": "none"}, "notes_on_the_results": {"notes": ["By Löwdin's projections in the DFT code, Ir's d orbitals hold 8.02 electrons, and dxy + dx²−y² − (dxz + dyz)/2 − dz² is +0.11, with z along the axis of Vzz. These counts move charge from anions to cations, so they compare only between sites with like neighbours, and to about 0.03 electron. A positive imbalance makes Vzz more positive, but uneven p orbitals, which aren't counted, often outweigh it.", "The gradient at Ir is less sure than the known error says.", "Where the asymmetry is near 1, Vzz's sign and axis say little.", "The remaining notes are on the crystal's structure and ground state.", "An estimate puts this formula's other structure higher. It rests on a stored DFT result in the DFT code's r²SCAN+rVV10, shifted by a fit to the scale of the DFT code's r²SCAN. Only the shift depends on a structure that a learned potential relaxed.", "At its size, the gap in r²SCAN is typically 20 to 40% too narrow, by our tests, and can be under half the real one."]}, "run_times": {"this_property": ["r²SCAN single point with electric field gradients (12 atoms, 180 k-points): 39 s on 4 vCPUs (Intel Xeon).", "r²SCAN single point (12 atoms, 180 k-points): 70 s on 4 vCPUs (Intel Xeon).", "Together these used 7.3 vCPU-minutes."]}}